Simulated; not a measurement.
{"subject": "Diffusion of one W adatom on Ta(110) with Pt in a quarter of its top layer", "series": ["Adatoms on Ta(110) with Pt in a quarter of its top layer, in which the adatom changes", "W adatoms on Ta(110), with a solute in a quarter of its top layer, in which the solute changes"], "substrate": "The cell has Pt₄Ta₆₀ and one adatom, in 11.41 × 11.41 Å at 109°, and is 22.5 Å high. It was cut from the bcc crystal (a = 3.294 Å in r²SCAN+rVV10), with close-packed rows along x, and its lowest 32 atoms are held. The added element's arrangement is a chosen model, p(2×2), and wasn't compared with others, such as mixed, clustered or misfitted ones. The clean slab was relaxed in each semilocal method, also from one random shake, which found nothing lower by over 0.02 eV. No other reconstruction was tried, whatever the real face does.", "method": {"r²SCAN+rVV10": "Plane-wave PAW in the DFT code, with a cutoff of 570 eV (the middle of a smooth one), 3 × 3 k-points centred on Γ, Gaussian smearing of 0.15 eV extrapolated to zero, and a dipole correction. Spin is collinear, with a free moment. Each site and saddle is converged to 0.03 eV/Å on DFT's own forces, and each saddle's DFT curvature along its path is negative or nearly zero, unless a doubt says otherwise. Forces had an SCF tolerance of 1e-6 eV an atom, which is looser than the default. Each energy had the default, and the program's search for lower electronic states.", "PBEsol": "Converged in the same way at its own lattice constant (-0.4%), with a cutoff of 420 eV. Its points began at r²SCAN+rVV10's, and it had no search of its own for other sites or paths.", "RPBE": "Converged in the same way at its own lattice constant (+1.4%), with a cutoff of 420 eV. Its points began at r²SCAN+rVV10's, and it had no search of its own for other sites or paths.", "search": "The learned potential PET-MAD-S v1.6.0 and then PET-OMAD-S v1.0.0, corrected to this case's 28 r²SCAN+rVV10 points, proposed the structures. From 13 unlike places it found 2 sites and traced 5 paths between sites, and 2 exchanges with one surface atom, of which DFT followed the lowest if it came within about 0.6 eV of the hops. Every energy here is DFT's, but which sites a saddle joins, and the stability of each point in other directions, rest on that corrected potential.", "left_out": "The energies have no zero-point or thermal part, and no spin–orbit coupling. The cell is neutral, and the surface has no defects but those named."}, "known_errors": ["No measurement on a strained, capped, alloyed or partly covered metal was compared. Against 87 measured barriers on flat faces, mostly of metals, r²SCAN+rVV10's median error is 26% (0.08 eV), more often too high than too low, which misses our mark of 20%. Between cases that share an adatom or a substrate and differ by over 0.1 eV, it has the right order in 169 of 186 pairs, with a mean error of 47% of the mean difference. The measurements have errors too, and those of different laboratories sometimes differ severalfold. On the 67 that all three have, the median errors are 25% in r²SCAN+rVV10, 26% in PBEsol and 19% in RPBE.", "Against 26 measured adsorption energies of metal atoms, nearly all on metals, r²SCAN+rVV10's median error is 26% (0.53 eV; always guessing the measured median gives 15%), and it binds too strongly in 21. That misses our mark of 10%.", "A harder search from other starts, begun on another potential, was made for 24 random cases of this sort. It changed none of 31 barriers by over 0.03 eV, and 2 more had a value in only one of the searches. Rearranged structures are only met by chance, and it met one over 0.1 eV below the usual search's lowest in 1 of those cases. In one its lowest site was 1.6 eV (20%) higher.", "In 15 random cases on flat metals, two more layers with a finer k-mesh and more vacuum changed barriers by a mean of 0.01 eV (2% of their mean size) and at most 0.03 eV, and adsorption energies by a mean of 0.04 eV (1% or less of their mean size) and at most 0.14 eV. In 1 case the larger cell gave no barrier. In one more the two cells' lowest sites were unlike structures, 2.8 eV apart.", "In 11 random cases on flat metals, a wider cell changed barriers by a mean of 0.01 eV (3% of their mean size) and at most 0.07 eV, and adsorption energies by a mean of 0.04 eV (1% of their mean size) and at most 0.11 eV. In one more the two cells' lowest sites were unlike structures, 1.1 eV apart."], "meanings": "An adsorption energy is from the clean slab and the free atom, and is negative where the atom binds. A barrier for hopping is the highest saddle on the lowest route that was found from the adatom's lowest site to a copy of it, less that site's energy. A structure counts as rearranged, and not as a site, if an atom of the slab has left its place, or if the adatom lies over 2 Å below where it would touch the slab from above (by covalent radii). In an exchange the adatom takes a surface atom's place, and that atom becomes the adatom. Its barrier also counts from the lowest site.", "energies_eV": {"barrier for hopping, in the easiest direction": {"r²SCAN+rVV10": 1.768, "PBEsol": 1.673, "RPBE": 1.544}, "barrier for exchange with a surface atom": {"r²SCAN+rVV10": 1.215, "PBEsol": 1.213, "RPBE": 1.041}, "adsorption energy": {"r²SCAN+rVV10": -6.459, "PBEsol": -7.187, "RPBE": -5.936}, "energy after an exchange, from the adatom's lowest site": {"r²SCAN+rVV10": -1.043}}, "agreement_between_methods": ["The barrier for hopping spans 0.224 eV among these 3 methods, or 13% of their mean size.", "The adsorption energy spans 1.251 eV among these 3 methods, or 19% of their mean size.", "Of the easiest hop and exchange, exchange is lower in r²SCAN+rVV10, PBEsol and RPBE.", "They agree on the sign of each energy that more than one of them gives."], "rates_per_second": {"about": "At 25, 100, 250 and 400 °C, for crossing one copy of that saddle from the site that its barrier counts from, by transition-state theory with no tunnelling or recrossing. Every method takes r²SCAN+rVV10's prefactors, which treat the adatom alone, on a held slab, as a quantum harmonic oscillator. The prefactors haven't been checked against measurements, and an error of 0.1 eV in a barrier changes a rate 49-fold at 25 °C and 5.6-fold at 400 °C.", "hopping, in the easiest direction": {"prefactor": "4.3e12, 4.3e12, 4.3e12, 4.3e12 (from vibrations of 3.3, 4.0 and 4.4 THz at the site, and 2.9 and 4.7 THz across the saddle)", "r²SCAN+rVV10": "5.7e-18, 5.7e-12, 4.0e-5, 2.5e-1", "PBEsol": "2.3e-16, 1.1e-10, 3.3e-4, 1.3e0", "RPBE": "3.5e-14, 6.1e-9, 5.7e-3, 1.2e1", "fastest_over_slowest": "6.1e3, 1.1e3, 1.4e2, 48"}, "exchange with a surface atom": {"prefactor": "4.3e12, 4.3e12, 4.3e12, 4.3e12 (assumed to be that for hopping in the easiest direction, so these rates may be tenfold off or more)", "r²SCAN+rVV10": "1.3e-8, 1.7e-4, 8.5e0, 3.4e3", "PBEsol": "1.4e-8, 1.8e-4, 8.9e0, 3.6e3", "RPBE": "1.1e-5, 3.8e-2, 4.0e2, 6.9e4", "fastest_over_slowest": "8.7e2, 2.2e2, 47, 20"}}, "routes_in_r²SCAN+rVV10": {"barrier for hopping, in the easiest direction": "Routes of this height span the whole plane. On the corrected potential one of them has 2 moves, of 2.6 and 3.1 Å, and advances by (5.7, 0.0) Å.", "barrier for exchange with a surface atom": "On the corrected potential the Pt atom that is pushed out ends 3.3 Å from where the adatom was."}, "sites_and_saddles_in_r²SCAN+rVV10": {"lowest site": {"place": "a long bridge (the lattice's own site)", "nearest_neighbours_A": "1 Pt at 2.49, 1 Ta at 2.50, 2 Ta at 2.60", "height_over_the_clean_slab's_outermost_atom_A": 1.35, "most_displaced_atom_of_the_slab": "Ta, by 0.42 Å", "adatom's_Bader_charge_e": -0.36, "adatom's_Hirshfeld_moment_muB": 0.0, "change_in_the_work_function_eV": -0.22, "atoms_around_the_adatom_A": "W 0.00 0.00 0.00; Pt -1.17 -1.66 -1.44; Ta 1.19 1.69 -1.40; Ta -1.75 1.41 -1.31; Ta 1.92 -1.18 -1.31; Ta 0.01 0.01 -3.47"}, "saddle of the hop": {"energy_over_the_lowest_site_eV": 1.768, "place": "a short bridge", "nearest_neighbours_A": "1 Ta at 2.39, 1 Ta at 2.44", "height_over_the_clean_slab's_outermost_atom_A": 1.84, "most_displaced_atom_of_the_slab": "Ta, by 0.19 Å", "adatom's_Bader_charge_e": -0.44, "adatom's_Hirshfeld_moment_muB": 0.68, "cell's_moment_muB": 0.7, "change_in_the_work_function_eV": -0.26, "adatom's_rough_share_of_the_motion_along_the_path": 0.9, "atoms_around_the_adatom_A": "W 0.00 0.00 0.00; Ta 0.51 -1.35 -1.91; Ta -0.54 1.50 -1.85; Ta -2.27 -1.14 -1.70; Pt 2.37 1.42 -1.98; Ta 3.34 -1.25 -1.79"}, "saddle of the exchange": {"energy_over_the_lowest_site_eV": 1.215, "nearest_neighbours_A": "1 Pt at 2.49, 1 Ta at 2.50, 2 Ta at 2.54, 1 Ta at 2.67", "height_over_the_clean_slab's_outermost_atom_A": 0.47, "most_displaced_atom_of_the_slab": "Pt, by 1.37 Å, with its neighbours 1 W at 2.49, 2 Ta at 2.56, 1 Ta at 2.59, 1 Ta at 2.67 Å", "adatom's_Bader_charge_e": -0.6, "adatom's_Hirshfeld_moment_muB": 0.0, "change_in_the_work_function_eV": 0.17, "adatom's_rough_share_of_the_motion_along_the_path": 0.35, "atoms_around_the_adatom_A": "W 0.00 0.00 0.00; Pt 1.43 2.03 -0.02; Ta -1.43 -2.02 -0.37; Ta 1.55 -1.97 -0.43; Ta -2.38 0.80 -0.43; Ta -0.29 -0.41 -2.62; Ta 2.59 -0.29 -2.61; Ta -1.14 2.35 -2.61; Ta 1.73 2.45 -2.64; Ta 3.84 1.25 -0.39; Ta -0.11 4.04 -0.39; Ta 0.66 -3.06 -2.75; Ta -3.10 -0.40 -2.75"}, "end of the exchange": {"energy_over_the_lowest_site_eV": -1.043, "nearest_neighbours_A": "1 Pt at 2.54, 1 Ta at 2.69, 2 Ta at 2.77, 1 Ta at 2.79, 2 Ta at 2.87, 1 Ta at 3.14, 2 Ta at 3.18", "height_over_the_clean_slab's_outermost_atom_A": -0.07, "most_displaced_atom_of_the_slab": "Pt, by 2.54 Å, with its neighbours 1 Ta at 2.54, 1 W at 2.54, 2 Ta at 2.80 Å", "place": "in the place of the atom that it pushed out", "adatom's_Bader_charge_e": -0.6, "adatom's_Hirshfeld_moment_muB": 0.0, "change_in_the_work_function_eV": -0.03, "atoms_around_the_adatom_A": "W 0.00 0.00 0.00; Pt 1.01 1.43 1.84; Ta -0.89 -1.25 -2.21; Ta -2.77 0.08 0.07; Ta 1.00 -2.58 0.07; Ta 1.02 1.45 -2.15; Ta -0.76 2.76 0.14; Ta 2.86 0.20 0.14; Ta -1.81 -2.56 0.04; Ta 1.98 -1.24 -2.16; Ta -1.83 1.45 -2.16; Ta 2.07 2.93 0.08"}, "other site 1": {"energy_over_the_lowest_site_eV": 0.484, "place": "0.3 Å from a long bridge (the lattice's own site)", "nearest_neighbours_A": "2 Ta at 2.45, 1 Pt at 2.55, 1 Ta at 2.75", "height_over_the_clean_slab's_outermost_atom_A": 1.22, "most_displaced_atom_of_the_slab": "Ta, by 0.51 Å", "adatom's_Bader_charge_e": -0.45, "adatom's_Hirshfeld_moment_muB": 0.0, "change_in_the_work_function_eV": -0.13, "atoms_around_the_adatom_A": "W 0.00 0.00 0.00; Ta 0.93 1.96 -1.14; Ta -1.54 -1.53 -1.14; Pt 1.77 -1.25 -1.33; Ta -2.02 1.43 -1.20; Ta -0.23 0.16 -3.27"}}, "clean_surface": {"work_function_eV": {"r²SCAN+rVV10": 4.59, "PBEsol": 4.54, "RPBE": 4.29}, "top_layer's_d_band_centre_from_the_Fermi_level_eV": {"r²SCAN+rVV10": {"Pt": -3.11, "Ta": 1.01}}}, "free_atom": {"moment_muB": {"r²SCAN+rVV10": 6.0, "PBEsol": 6.0, "RPBE": 6.0}, "note": "Each is that method's lowest state, while the real atom has 4 unpaired electrons (by ASE's table)."}, "run_times": ["r²SCAN+rVV10 relaxation of a bulk metal in the DFT code (1 atoms): 12 s on 8 vCPUs (AMD EPYC).", "r²SCAN+rVV10 relaxation of a clean slab (64 atoms): 1,449 s on 16 vCPUs (AMD EPYC).", "search for sites and paths on the learned potential PET-MAD-S v1.6.0 (65 atoms): 156 s on 8 vCPUs (Intel Xeon).", "r²SCAN+rVV10 single points that steer the search in the DFT code, 6 runs (65 atoms): 20 to 34 s each on one H100.", "search for sites and paths on the learned potential PET-OMAD-S v1.0.0, corrected to the DFT points so far, 3 runs (65 atoms): 161 to 252 s each on 8 vCPUs (AMD EPYC, Intel Xeon).", "r²SCAN+rVV10 points that settle a minimum, and its search for lower states, in the DFT code, 3 runs (65 atoms): 73 to 87 s each on one H100.", "r²SCAN+rVV10 points that settle a saddle, and its search for lower states, in the DFT code, 2 runs (65 atoms): 113 to 122 s each on one H100.", "r²SCAN+rVV10 single point of a clean slab, with the search for lower states, in the DFT code (64 atoms): 2,627 s on 16 vCPUs (Intel Xeon).", "r²SCAN+rVV10 states of a free atom in the DFT code (1 atoms): 43 s on 8 vCPUs (AMD EPYC).", "r²SCAN+rVV10 single points for the adatom's vibrations in the DFT code, 2 runs (65 atoms): 36 to 80 s each on one H100.", "PBEsol relaxation of a bulk metal in the DFT code (1 atoms): 8 s on 8 vCPUs (AMD EPYC).", "PBEsol relaxation of a clean slab, 2 runs (64 atoms): 42 to 543 s each on 16 vCPUs (AMD EPYC).", "PBEsol single point of a clean slab, with the search for lower states, in the DFT code (64 atoms): 622 s on 16 vCPUs (AMD EPYC).", "PBEsol states of a free atom in the DFT code (1 atoms): 13 s on 8 vCPUs (AMD EPYC).", "PBEsol points that settle a minimum, and its search for lower states, in the DFT code (65 atoms): 82 s on one H100.", "PBEsol points that settle a saddle, and its search for lower states, in the DFT code, 2 runs (65 atoms): 52 to 53 s each on one H100.", "RPBE relaxation of a bulk metal in the DFT code (1 atoms): 9 s on 8 vCPUs (AMD EPYC).", "RPBE relaxation of a clean slab, 2 runs (64 atoms): 65 to 631 s each on 16 vCPUs (AMD EPYC, Intel Xeon).", "RPBE single point of a clean slab, with the search for lower states, in the DFT code (64 atoms): 832 s on 16 vCPUs (AMD EPYC).", "RPBE states of a free atom in the DFT code (1 atoms): 13 s on 8 vCPUs (AMD EPYC).", "RPBE points that settle a minimum, and its search for lower states, in the DFT code (65 atoms): 39 s on one H100.", "RPBE points that settle a saddle, and its search for lower states, in the DFT code, 2 runs (65 atoms): 48 to 62 s each on one H100."]}